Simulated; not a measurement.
{"formula": "Tl3La2PuTe6", "space_group": "C2/m", "property": "electric field gradients and quadrupole couplings", "method": {"name": "r²SCAN+rVV10", "program": "dft", "known_error": "In our tests on 74 crystals, none a known magnet or with a U, 83 quadrupole couplings lay typically 10% from the measured ones, but small ones can be far off, and in four salts with nearly degenerate d orbitals Fe's Mössbauer splittings were mostly 1.6 to 3 times too large."}, "notes": ["The gradients are for atoms at rest. Vzz is the tensor's principal value of largest size. A coupling is the size of eQVzz/h, for the isotope's tabulated quadrupole moment Q (Stone, IAEA, INDC(NDS)-0833, 2021). A site's number counts its element's sites in the structure's order.", "Spin–orbit coupling is left out, which can move the gradients at and beside Tl, Pu and Te. In our tests it moved some heavy elements' by next to nothing, and Bi's in Bi₂Se₃ by over half.", "We haven't compared a gradient at Tl1 and Tl2 with measurement, so the known error doesn't cover it.", "The gradients are those of the magnetic state, whose order, uneven filling of the orbitals or slight distortion can give a site a gradient or an asymmetry that the structure's symmetry forbids. Where it makes a site's atoms differ, the largest is given. An NQR line leaves out the hyperfine field of that order, which would split it.", "The remaining notes are on the crystal's structure and ground state.", "A partly filled 5f shell has several states in r²SCAN, and a calculation can end in one that is up to 0.1 eV per atom above the lowest, with another gap and another ranking of the magnetic orders.", "With moments on an open 5f shell, the gap in r²SCAN+rVV10 was typically one to two thirds of HSE06's in our tests, both without spin–orbit coupling, which may narrow them.", "r²SCAN+rVV10 can choose the wrong magnetic order, or give one to a crystal that really has none."], "caution": "Some of these results are doubtful; see the notes after them.", "values": {"sites": {"Tl1": {"Vzz_1e21_V_per_m2": 2.99, "asymmetry": 0.85}, "Tl2": {"Vzz_1e21_V_per_m2": -2.31, "asymmetry": 0.3}, "La": {"Vzz_1e21_V_per_m2": 1.47, "asymmetry": 0.06, "Vzz_axis": "at 54° to its shortest bond (to Te)", "isotope": "139La", "quadrupole_coupling_size_MHz": 7.34, "highest_NQR_line_MHz": 1.57}, "Pu": {"Vzz_1e21_V_per_m2": null}, "Te1": {"Vzz_1e21_V_per_m2": 4.54, "asymmetry": 0.31}, "Te2": {"Vzz_1e21_V_per_m2": 4.4, "asymmetry": 0.23}}}, "structure": {"cell": {"a": 7.946, "b": 13.83, "c": 8.455, "beta": 108.41}, "sites": [["Tl", "2a", 0, 0, 0], ["Tl", "4g", 0, 0.332, 0], ["La", "4h", 0, 0.1663, 0.5], ["Pu", "2d", 0, 0.5, 0.5], ["Te", "4i", 0.2485, 0, 0.725], ["Te", "8j", 0.2373, 0.3363, 0.7224]], "relaxed_in": "r²SCAN+rVV10", "starting_structure": "a calculated one from the Alexandria database"}, "ground_state": {"method": "r²SCAN+rVV10", "program": "dft", "energy_above_hull_meV_per_atom": 0, "magnetic_order": "antiferromagnetic"}, "notes_on_the_results": {"notes": ["In 10²¹ V/m², Vzz comes out as +6.36 (asymmetry 0.26) at Pu. That isn't given as a value, since the f shell may be partly filled, and this calculation can't be relied on for which of its orbitals are filled.", "Where the asymmetry is near 1, Vzz's sign and axis say little.", "The remaining notes are on the crystal's structure and ground state.", "The ground state's moments on plutonium are the spins alone, without the orbital moments that spin–orbit coupling brings. The real moments on plutonium, and their order, may be quite different, or they may vanish.", "The ground state's band edges weren't searched for again with spin–orbit coupling, so its gap with that may be too wide."]}, "run_times": {"this_property": ["r²SCAN+rVV10 single point with electric field gradients (24 atoms, 48 k-points, spin-polarised): 2.5 min on 16 vCPUs (Intel Xeon)."]}}